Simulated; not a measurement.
{"formula": "BaInTeO6", "space_group": "P312", "property": "magnetic ordering temperature, exchange couplings and magnons", "method": {"name": "r²SCAN linear response, with a classical Monte Carlo", "program": "The DFT code and UppASD 6.0.2"}, "notes": ["These values belong to the calculated collinear order, which may well not be the real one, and another order would have others.", "The spins are turned slightly, with all the electrons free to relax, and the energy is mapped on E = −Σ J e·e over pairs of unit vectors, so a positive J favours parallel spins.", "The Curie–Weiss temperature is much rougher than an ordering temperature, and can have the wrong sign where couplings compete.", "A coupling's neighbours are the number of such pairs that an atom of its first site has, on average.", "The values leave out spin–orbit coupling.", "The remaining notes are on the crystal's structure and ground state.", "Without a U, r²SCAN can turn an insulating oxide or halide with moments into a metal.", "r²SCAN can give a metal moments that are too large, or that the real one lacks, and can choose the wrong order."], "caution": "Some of these results are doubtful; see the notes after them.", "structure": {"cell": {"a": 5.476, "c": 5.652}, "sites": [["Ba", "1a", 0, 0, 0], ["In", "1d", "1/3", "2/3", 0.5], ["Te", "1f", "2/3", "1/3", 0.5], ["O", "6l", 0.3977, 0.0303, 0.6971]], "relaxed_in": "r²SCAN", "starting_structure": "a calculated one from the Alexandria database"}, "values": {"curie_temperature_K": 96, "mean_field_temperature_K": 156, "curie_weiss_temperature_K": 156, "model_keeps_the_order": true, "magnon_bandwidth_meV": 692, "spin_wave_stiffness_meV_Å2": 509, "exchange_stiffness_pJ_per_m": 1.4, "mean_spins_with_what_they_induce_μB": {"O": 0.17}, "chief_couplings": [{"pair": "O–O", "distance_Å": 2.57, "neighbours": 1, "J_meV": 11.4}, {"pair": "O–O", "distance_Å": 2.73, "neighbours": 2, "J_meV": 3.4}, {"pair": "O–O", "distance_Å": 2.89, "neighbours": 1, "J_meV": -0.5}, {"pair": "O–O", "distance_Å": 3.19, "neighbours": 2, "J_meV": 2.0}, {"pair": "O–O", "distance_Å": 3.23, "neighbours": 1, "J_meV": -0.18}, {"pair": "O–O", "distance_Å": 3.64, "neighbours": 2, "J_meV": -0.24}, {"pair": "O–O", "distance_Å": 3.84, "neighbours": 1, "J_meV": 9.7}, {"pair": "O–O", "distance_Å": 4.26, "neighbours": 1, "J_meV": 6.3}, {"pair": "O–O", "distance_Å": 5.48, "neighbours": 2, "J_meV": -0.8}, {"pair": "O–O", "distance_Å": 5.48, "neighbours": 2, "J_meV": 0.5}, {"pair": "O–O", "distance_Å": 5.48, "neighbours": 2, "J_meV": -0.1}, {"pair": "O–O", "distance_Å": 5.86, "neighbours": 2, "J_meV": 0.6}, {"pair": "O–O", "distance_Å": 5.86, "neighbours": 2, "J_meV": 0.0}, {"pair": "O–O", "distance_Å": 6.61, "neighbours": 2, "J_meV": 1.5}]}, "ground_state": {"method": "r²SCAN", "program": "dft", "energy_above_hull_meV_per_atom": 121, "magnetic_order": "ferromagnetic", "kind_of_order_is_decided_in_this_method": false}, "notes_on_the_results": {"notes": ["No d or f shell in it has a moment of over 0.25 μB, so the model takes the atoms with the largest moments for its spins. Such moments needn't act as rigid spins, so its temperatures may be far off.", "An oxide or a halide without a gap is often a false metal, whose couplings can be far from the real crystal's.", "In this calculation it is a metal.", "All of one atom's couplings add up to: O +40.3 meV. The model fades them out between 12 and 24 Å, and each sum is of the faded ones, though the chief couplings are given whole.", "In the model this order is stable against every small turn, so no spiral, canting or other order lies lower.", "Moments this small change their size as they turn, which the model leaves out, so the temperatures may be wrong by a factor of two or more.", "The magnons are from linear spin-wave theory without anisotropy. Their stiffness is the geometric mean of three principal values that run from 390 to 580 meV Å². The higher magnons would be broadened by the electrons' spin flips. The model holds these small moments at a fixed size, so its magnons may be far off.", "The response is on a k-mesh of 729 points, with a smearing of 0.1 eV.", "A metal's distant couplings converge slowly. In our test on 142 metals of up to 16 atoms, by the force theorem, a k-mesh 1.5 times as fine, with the couplings faded out by 36 Å, changed the mean-field temperature by a median 1%. It changed those stiffnesses and magnon speeds that we would give as values by a median 3%, and one in ten by over 14%, and it reversed the order's stability against small turns in 9 of the metals.", "The remaining notes are on the crystal's structure and ground state.", "The magnetic order is undecided, since a rougher run with opposed spins, which are slight within the atomic spheres, ended near or below parallel spins and wasn't followed up."]}, "run_times": {"this_property": ["r²SCAN single point (9 atoms, 5×5×5 k-mesh, spin-polarised, light settings): 18 s on 4 vCPUs (Intel Xeon).", "r²SCAN single point with exchange couplings (9 atoms, 9×9×9 k-mesh, spin-polarised): 4.5 min on 8 vCPUs (Intel Xeon).", "UppASD, classical Heisenberg Monte Carlo temperature scan with the model's ground state and spin waves (6 spins and 7,098 couplings per cell, supercells of some thousands of spins): 6.5 min on 2 vCPUs (AMD EPYC).", "Together these used 50 vCPU-minutes."]}}